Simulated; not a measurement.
{"formula": "Ca2NiN2", "space_group": "C2/m", "property": "plasma frequency and Fermi velocity", "method": {"name": "r²SCAN", "program": "The DFT code and BoltzTraP2 26.3.1", "known_error": "In our tests on 28 metals, its plasma frequencies missed the measured ones by 13% in the median and were mostly too high, most of all in the magnets Fe and FeSn, at 1.7 and 2.6 times the measured."}, "notes": ["BoltzTraP2 interpolated the bands from 1024 irreducible k-points. The sums over the Fermi surface are at 300 K, without spin–orbit coupling. The plasma frequency is Drude's, unscreened. All electrons are taken to have one mean free path λ, which isn't calculated. Correlations that make electrons heavier are left out.", "These are the figures of the magnetic order that is given, and can change much with that order."], "caution": "Some of these results are doubtful; see the notes after them.", "structure": {"cell": {"a": 10.711, "b": 4.919, "c": 6.774, "beta": 122.44}, "sites": [["Ca", "4i", 0.0448, 0, 0.2706], ["Ca", "4i", 0.3204, 0, 0.907], ["Ni", "4i", 0.3754, 0, 0.3728], ["N", "4i", 0.1872, 0, 0.1089], ["N", "4i", 0.4729, 0, 0.6933]], "relaxed_in": "r²SCAN", "starting_structure": "a calculated one from the Materials Project"}, "values": {"plasma_frequency_eV": 0.33, "rms_fermi_velocity_1e5_m_per_s": 1.15, "resistivity_times_mean_free_path_1e-16_ohm_m2": 564, "lowest_plasma_frequency_eV": 0.28, "highest_plasma_frequency_eV": 0.38, "resistivity_times_mean_free_path_along_best_axis_1e-16_ohm_m2": 449, "resistivity_times_mean_free_path_along_worst_axis_1e-16_ohm_m2": 796}, "ground_state": {"method": "r²SCAN", "program": "dft", "energy_above_hull_meV_per_atom": 121, "magnetic_order": "antiferromagnetic"}, "notes_on_the_results": {"notes": ["The plasma frequency is 0.38 eV at 3° from the normal to the ab plane, 0.32 along b and 0.28 at 3° from a, with a root mean square of 0.33. On their own k-mesh, these sums have 0.047 states per eV and atom at the Fermi level.", "The resistivity times λ is 449 × 10⁻¹⁶ Ω m² at 2° from the normal to the ab plane, 544 along b and 796 at 2° from a, with a harmonic mean of 564.", "In this method it has few carriers, whose number rests on a slight overlap of the bands, so these figures are only rough.", "The remaining notes are on the crystal's structure and ground state.", "The crystal lies 121 meV per atom above another structure of this formula, a measured one (COD 7129000) in space group I4/mmm.", "Only some starts reach its moments, and DFT often gives such a metal moments that the real one lacks, so this one's may not be real.", "The ground state's bands, in r²SCAN, touch or overlap only slightly, and that functional can close a real gap."]}, "run_times": {"this_property": ["r²SCAN single point with band energies, 6 runs (10 atoms, 600 k-points, spin-polarised): from 66 s to 2.0 min (both of those: bands at 512 k-points) on 16 vCPUs (Intel Xeon), summing to 8.7 min.", "BoltzTraP2, band interpolation and Boltzmann transport, 3 runs (10 atoms, 6 bands): from 4 s (144 irreducible k-points) to 8 s (1,024 irreducible k-points) on 4 vCPUs (AMD EPYC), summing to 16 s.", "Together these used 2.3 vCPU-hours."]}}